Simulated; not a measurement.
{"material": "amorphous ScTaO₄ on GaN", "family": "amorphous insulators on GaN and silicon carbide", "design": {"channel": "GaN", "host": "Sc", "guest": "Ta", "share": 0.5, "nitrogen": 0}, "what": "one cell of amorphous ScTaO₄", "formula": "Sc17Ta17O68", "method": "Quenched from the melt with the learned potential PET-MAD, which also gave the vibrations, and relaxed with its cell in r²SCAN (our DFT code). The gap with vibrations is from one snapshot, so its difference from the gap at rest is noisy. A gap is at Γ. It passes over one filled level for every 20 anions, and up to as many empty ones that are spread over fewer than ten atoms. The optical permittivity is from r²SCAN in VASP.", "check_against_measurements": {"summary": "Barriers for holes were compared with 18 photoemission values from three groups, mostly of simple oxides on GaN. A change of insulator within one group's values was 0.63 eV off, against 1.03 eV for predicting no change, but among the metal oxides alone it was hardly better than predicting no change. Barriers for electrons failed the same check (1.6 eV off, no better than no change), and oxynitrides, the interface's own dipole and the other properties are unchecked.", "properties": {"barrier for holes": {"bar": "missed, with an error in a change of 0.63 eV, where 0.5 was allowed and predicting no change gives 1.03", "least_change_taken_as_resolved": "0.65 eV"}}, "failed": {"barrier for electrons": "an error in a change of 1.63 eV, against a bar of 0.50 and 1.60 for predicting no change"}}, "known_limit": "Against 12 measured cases on GaN and SiC, ten of this method's conduction edges were within about 0.8 eV, as often high as low. MgO's was about 3 eV too low, and that of an oxide of Al and Ti 1.5 eV too high. So a change in the barrier for electrons between insulators was no better than predicting none.", "caveats": ["By our own rule, a cell is partly crystallised if its cations' strongest Bragg peak is over half a perfect crystal's. Glassy ones have 0.15 to 0.4 of it, and some lie between.", "The hybrid's gaps of these glasses can miss those of real films by about 2 eV either way. Silica's is 9.9 eV against a measured 8.9 (Afanas'ev and Stesmans, 2000), and MgO's barriers on GaN are 2.3 eV for holes and 0.1 for electrons, against a measured 1.2 and 2.8 (Supardan and colleagues, 2019)."], "quench_ps": 14.1, "partly_crystallised": false, "density_g_cm3": 5.504, "optical_permittivity_zz": 3.745, "gap_ev": {"r2scan": 4.109, "hse06": 5.204, "dielectric_dependent_pbe0": 6.135, "dielectric_dependent_pbe0_with_vibrations": 5.966}, "cations": {"Sc": {"anions_around": 5.588, "median_bond_angstrom": 2.089}, "Ta": {"anions_around": 5.235, "median_bond_angstrom": 1.957}}, "largest_force_left_ev_angstrom": 0.029, "structure_from_learned_potential": {"lattice_angstrom": [[11.367, 0.0, 0.0], [0.0, 11.367, 0.0], [0.0, 0.0, 11.367]], "sites_fractional": [["O", 0.0973, 0.3115, 0.0047], ["O", 0.8806, 0.3393, 0.3819], ["O", 0.5333, 0.8657, 0.1737], ["O", 0.1623, 0.8134, 0.9066], ["Ta", 0.4558, 0.1431, 0.4845], ["O", 0.69, 0.8814, 0.7731], ["O", 0.3065, 0.1515, 0.5537], ["O", 0.04, 0.5679, 0.0269], ["O", 0.9287, 0.8453, 0.8327], ["Ta", 0.1249, 0.922, 0.0447], ["Sc", 0.6815, 0.4106, 0.0986], ["Sc", 0.3599, 0.4316, 0.5354], ["O", 0.0221, 0.2405, 0.583], ["O", 0.7295, 0.4036, 0.9303], ["Sc", 0.0481, 0.0518, 0.3297], ["O", 0.836, 0.4903, 0.1649], ["O", 0.1004, 0.6337, 0.7717], ["Sc", 0.3006, 0.9389, 0.2808], ["Ta", 0.6371, 0.7253, 0.1391], ["O", 0.686, 0.1526, 0.8365], ["O", 0.4506, 0.9952, 0.4072], ["O", 0.4967, 0.0591, 0.0161], ["O", 0.1451, 0.6642, 0.2381], ["O", 0.6125, 0.7193, 0.3119], ["Sc", 0.5895, 0.8994, 0.353], ["O", 0.3651, 0.0506, 0.7429], ["Sc", 0.9523, 0.6237, 0.523], ["Ta", 0.6596, 0.5611, 0.6164], ["O", 0.9212, 0.5993, 0.3501], ["O", 0.6972, 0.4012, 0.6801], ["O", 0.3801, 0.5442, 0.2969], ["O", 0.9435, 0.4033, 0.7896], ["O", 0.6663, 0.029, 0.2701], ["O", 0.8666, 0.6213, 0.8926], ["Ta", 0.101, 0.8695, 0.5411], ["Sc", 0.6125, 0.2475, 0.7068], ["O", 0.4178, 0.8632, 0.8641], ["Sc", 0.7985, 0.011, 0.8522], ["Ta", 0.808, 0.4705, 0.3275], ["Ta", 0.3397, 0.2056, 0.7252], ["Ta", 0.769, 0.8569, 0.6209], ["O", 0.6387, 0.5891, 0.7871], ["Sc", 0.0548, 0.3629, 0.4058], ["O", 0.2538, 0.4562, 0.6841], ["O", 0.828, 0.0167, 0.6594], ["Ta", 0.2547, 0.6505, 0.355], ["Ta", 0.4565, 0.9049, 0.0209], ["Sc", 0.9649, 0.643, 0.1731], ["Ta", 0.2817, 0.2587, 0.3], ["O", 0.1897, 0.9462, 0.4295], ["O", 0.5814, 0.7761, 0.9825], ["O", 0.0437, 0.4782, 0.5452], ["O", 0.4398, 0.2706, 0.3773], ["O", 0.01, 0.7895, 0.0588], ["O", 0.2918, 0.6061, 0.523], ["O", 0.1844, 0.2406, 0.7751], ["O", 0.5928, 0.1343, 0.571], ["O", 0.4666, 0.2493, 0.8284], ["O", 0.7092, 0.9044, 0.4821], ["O", 0.2872, 0.3463, 0.1648], ["O", 0.1296, 0.9458, 0.2133], ["O", 0.6371, 0.7334, 0.6178], ["Ta", 0.2515, 0.6305, 0.689], ["Sc", 0.257, 0.9211, 0.7955], ["O", 0.5168, 0.5217, 0.5285], ["Ta", 0.8068, 0.4887, 0.8155], ["O", 0.1093, 0.991, 0.6798], ["O", 0.9084, 0.0889, 0.2403], ["O", 0.7131, 0.2289, 0.1039], ["O", 0.0789, 0.438, 0.2385], ["O", 0.7243, 0.5575, 0.4537], ["O", 0.9508, 0.1279, 0.807], ["O", 0.2117, 0.0316, 0.9327], ["O", 0.5182, 0.3516, 0.0569], ["O", 0.4478, 0.2992, 0.6183], ["O", 0.2201, 0.8035, 0.6503], ["O", 0.012, 0.0359, 0.022], ["O", 0.5743, 0.5725, 0.1255], ["O", 0.7958, 0.7263, 0.1454], ["O", 0.9268, 0.7991, 0.5823], ["Sc", 0.5598, 0.75, 0.7995], ["Ta", 0.9815, 0.0938, 0.6456], ["O", 0.9868, 0.0038, 0.4924], ["O", 0.1066, 0.7202, 0.4637], ["O", 0.1217, 0.209, 0.3328], ["O", 0.7633, 0.9906, 0.0258], ["Sc", 0.0878, 0.161, 0.9198], ["O", 0.309, 0.8909, 0.0968], ["Sc", 0.5739, 0.2072, 0.9683], ["Sc", 0.0809, 0.3808, 0.6888], ["Ta", 0.0069, 0.7217, 0.8958], ["Sc", 0.412, 0.4715, 0.1178], ["O", 0.648, 0.4255, 0.2866], ["O", 0.3468, 0.7789, 0.3438], ["O", 0.8297, 0.5834, 0.6529], ["O", 0.3182, 0.1091, 0.2498], ["Sc", 0.5554, 0.5591, 0.3563], ["O", 0.2378, 0.3763, 0.425], ["O", 0.3907, 0.66, 0.7576], ["Ta", 0.1385, 0.4467, 0.0838], ["Ta", 0.7687, 0.0838, 0.159], ["O", 0.2785, 0.52, 0.0268]]}, "structure_after_r2scan": {"lattice_angstrom": [[11.07, -0.11, 0.001], [-0.11, 11.648, -0.174], [0.001, -0.174, 11.535]], "sites_fractional": [["O", 0.0927, 0.2943, 0.027], ["O", 0.8731, 0.3502, 0.3779], ["O", 0.5251, 0.8571, 0.1716], ["O", 0.1543, 0.8262, 0.8877], ["Ta", 0.4611, 0.1282, 0.4807], ["O", 0.6769, 0.8969, 0.766], ["O", 0.3123, 0.1394, 0.5534], ["O", 0.0359, 0.5394, 0.0509], ["O", 0.908, 0.8499, 0.8076], ["Ta", 0.1232, 0.9237, 0.0356], ["Sc", 0.686, 0.4082, 0.0987], ["Sc", 0.3588, 0.4363, 0.5504], ["O", 0.0191, 0.2429, 0.5852], ["O", 0.7294, 0.4092, 0.9316], ["Sc", 0.0552, 0.0458, 0.327], ["O", 0.8355, 0.4927, 0.167], ["O", 0.088, 0.6504, 0.753], ["Sc", 0.2996, 0.9231, 0.2721], ["Ta", 0.6311, 0.7191, 0.132], ["O", 0.688, 0.1623, 0.8349], ["O", 0.4565, 0.9836, 0.4019], ["O", 0.5027, 0.0577, 0.0238], ["O", 0.1409, 0.6711, 0.2354], ["O", 0.6127, 0.7177, 0.3044], ["Sc", 0.5976, 0.8964, 0.3425], ["O", 0.3736, 0.0535, 0.7411], ["Sc", 0.9482, 0.6229, 0.5217], ["Ta", 0.6664, 0.5641, 0.6263], ["O", 0.9223, 0.6076, 0.3451], ["O", 0.6997, 0.4085, 0.6878], ["O", 0.3782, 0.5425, 0.3032], ["O", 0.9471, 0.4082, 0.795], ["O", 0.6691, 0.0266, 0.2602], ["O", 0.8739, 0.6239, 0.9011], ["Ta", 0.0987, 0.8696, 0.5374], ["Sc", 0.6135, 0.2554, 0.7101], ["O", 0.4203, 0.8692, 0.8627], ["Sc", 0.7934, 0.0235, 0.8453], ["Ta", 0.8072, 0.481, 0.3273], ["Ta", 0.3421, 0.2037, 0.7227], ["Ta", 0.766, 0.8636, 0.6214], ["O", 0.6415, 0.5964, 0.792], ["Sc", 0.0514, 0.3559, 0.4158], ["O", 0.2473, 0.4728, 0.6897], ["O", 0.8272, 0.0223, 0.6547], ["Ta", 0.2462, 0.6477, 0.3535], ["Ta", 0.4612, 0.9061, 0.0188], ["Sc", 0.9628, 0.6469, 0.164], ["Ta", 0.2819, 0.2473, 0.3138], ["O", 0.1852, 0.9315, 0.418], ["O", 0.5833, 0.7796, 0.9794], ["O", 0.0388, 0.4782, 0.5464], ["O", 0.4495, 0.2486, 0.3762], ["O", 0.0106, 0.7846, 0.0381], ["O", 0.2923, 0.6041, 0.5203], ["O", 0.1858, 0.2436, 0.7739], ["O", 0.5936, 0.1393, 0.5768], ["O", 0.4677, 0.2496, 0.8305], ["O", 0.7017, 0.9023, 0.4848], ["O", 0.2949, 0.3283, 0.181], ["O", 0.1234, 0.9371, 0.2024], ["O", 0.6451, 0.7318, 0.6237], ["Ta", 0.2482, 0.6427, 0.6781], ["Sc", 0.2624, 0.9287, 0.788], ["O", 0.5216, 0.5216, 0.5366], ["Ta", 0.8093, 0.4921, 0.8213], ["O", 0.1131, 0.9924, 0.6732], ["O", 0.915, 0.0844, 0.234], ["O", 0.7208, 0.2306, 0.1044], ["O", 0.0994, 0.4369, 0.2664], ["O", 0.7356, 0.565, 0.4644], ["O", 0.9557, 0.1264, 0.8035], ["O", 0.2162, 0.0337, 0.931], ["O", 0.5209, 0.3429, 0.0619], ["O", 0.4422, 0.3054, 0.6258], ["O", 0.2245, 0.8115, 0.6422], ["O", 0.0086, 0.0328, 0.0139], ["O", 0.5732, 0.5693, 0.1083], ["O", 0.7934, 0.7282, 0.1389], ["O", 0.9245, 0.8018, 0.573], ["Sc", 0.5596, 0.7562, 0.7991], ["Ta", 0.9853, 0.0961, 0.6418], ["O", 0.9899, 0.006, 0.4909], ["O", 0.1073, 0.7152, 0.467], ["O", 0.1126, 0.2063, 0.3413], ["O", 0.7607, 0.9995, 0.0157], ["Sc", 0.0915, 0.1595, 0.9212], ["O", 0.3064, 0.89, 0.0874], ["Sc", 0.5723, 0.2046, 0.9691], ["Sc", 0.0807, 0.3849, 0.6878], ["Ta", 0.9964, 0.7391, 0.8714], ["Sc", 0.4168, 0.4587, 0.134], ["O", 0.6378, 0.4463, 0.2866], ["O", 0.3454, 0.7713, 0.3448], ["O", 0.8389, 0.5849, 0.6637], ["O", 0.2994, 0.0933, 0.2708], ["Sc", 0.5514, 0.5715, 0.3705], ["O", 0.2446, 0.3563, 0.4448], ["O", 0.3916, 0.6721, 0.7475], ["Ta", 0.1374, 0.4301, 0.1056], ["Ta", 0.7727, 0.0864, 0.1524], ["O", 0.2786, 0.5013, 0.0477]]}, "run_times": ["r²SCAN and HSE06 on the channel's crystal in our DFT code (4 atoms): 11 s on 16 vCPUs (Intel Xeon).", "melt, quench and vibrations of the glass with PET-MAD, 6 runs (102 atoms): 1,487 to 1,581 s each on 4 vCPUs (AMD EPYC).", "r²SCAN relaxation of the glass in our DFT code, 6 runs (102 atoms): 207 to 460 s each on 16 vCPUs (AMD EPYC).", "levels of the glass in our DFT code, once with HSE06 and twice with dielectric-dependent PBE0, 6 runs (102 atoms): 228 to 411 s each on 16 vCPUs (AMD EPYC).", "melt and quench of the insulator on the channel with PET-MAD, 10 runs (285 atoms): 631 to 4,311 s each on 16 vCPUs (AMD EPYC, Intel Xeon).", "r²SCAN relaxation of the stack in our DFT code, 10 runs (375 atoms): 412 to 736 s each on 16 vCPUs (AMD EPYC, Intel Xeon)."]}